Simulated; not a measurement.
{"material": "amorphous Si₉₁H₉ at 2.272 g/cm³", "nominal_atomic_percent": {"H": 9.0, "Si": 91.0}, "how_its_cells_were_made": "Learned potentials (NEPs) cooled 6 melts of about 110 atoms (starting temperature 2000 to 2100 K) at 4.5 to 290 K/ps, at the stated density. Of several coolings of each, the amorphous one of lowest energy was annealed by the learned potential PET-MAD. The amorphous ones were 4 from NEP89 and 2 from the NEP fitted to PBEsol. VASP, in r²SCAN+rVV10 without spin, then relaxed each glass's atoms at 0 K. Springs hindered gas molecules from forming while it was hot. The density is an input. So fast a quench leaves far more dangling bonds than a real film has, and the composition may really crystallise or unmix.", "cell": "Number 4 of 6. One cell's values scatter about the glass's.", "atoms_in_the_cell": {"H": 10, "Si": 100}, "structure": {"method": "A learned potential's quench, last relaxed in r²SCAN+rVV10 by our DFT code.", "cubic_cell_side_angstrom": 12.724, "positions_angstrom": {"H": [[8.54, 5.59, 10.2], [4.7, 5.68, 5.96], [6.24, 3.81, 6.21], [4.76, 5.54, 9.32], [0.41, 11.59, 7.28], [3.98, 3.9, 7.75], [3.62, 7.76, 5.55], [3.75, 3.39, 5.76], [2.3, 5.43, 6.74], [1.81, 5.54, 3.9]], "Si": [[9.18, 5.31, 4.17], [8.26, 0.82, 6.44], [12.19, 3.08, 12.5], [11.07, 2.26, 9.26], [2.65, 8.9, 5.46], [6.1, 0.36, 12.48], [6.53, 8.3, 7.87], [2.06, 1.3, 7.97], [5.57, 12.24, 3.71], [0.83, 5.67, 6.56], [6.08, 9.27, 11.54], [12.56, 5.88, 8.61], [4.59, 10.67, 2.34], [12.58, 11.21, 10.28], [9.33, 4.82, 0.21], [7.69, 6.47, 6.9], [1.09, 10.58, 12.13], [3.98, 6.79, 1.22], [10.56, 1.23, 2.68], [2.76, 7.97, 9.91], [6.87, 5.16, 3.5], [11.36, 10.24, 2.75], [9.87, 8.76, 10.42], [12.59, 1.94, 7.5], [4.07, 12.21, 0.47], [7.61, 9.79, 0.52], [2.39, 1.15, 0.78], [5.34, 11.6, 6.01], [11.92, 2.94, 2.17], [6.23, 6.82, 1.94], [2.15, 8.01, 2.04], [5.96, 1.04, 6.77], [0.54, 7.81, 5.6], [6.35, 2.65, 0.06], [6.31, 12.55, 10.19], [3.68, 2.81, 8.71], [7.88, 12.06, 0.78], [2.85, 2.68, 2.54], [0.84, 12.18, 1.12], [0.76, 0.36, 4.57], [4.92, 10.66, 10.1], [11.13, 8.59, 6.39], [10.57, 10.94, 6.14], [0.93, 6.73, 3.57], [11.64, 0.36, 5.99], [11.38, 8.35, 1.38], [4.87, 1.76, 3.33], [9.2, 7.41, 5.31], [7.93, 6.61, 0.28], [7.88, 12.32, 3.11], [7.69, 3.15, 9.31], [2.67, 9.83, 3.34], [3.16, 4.6, 1.18], [6.96, 9.95, 6.28], [7.6, 8.54, 9.9], [9.86, 1.71, 5.03], [10.25, 11.06, 10.55], [7.93, 9.14, 4.33], [12.51, 3.71, 5.82], [8.37, 3.1, 11.62], [0.77, 9.22, 9.24], [8.42, 1.82, 3.06], [8.92, 4.68, 7.91], [6.58, 3.07, 2.4], [10.08, 3.9, 5.84], [7.43, 6.41, 10.75], [8.55, 11.33, 7.17], [10.35, 4.63, 2.31], [10.8, 4.58, 9.33], [2.66, 0.31, 5.94], [9.5, 10.82, 4.04], [0.42, 6.49, 11.76], [3.07, 11.42, 11.24], [12.01, 6.18, 2.11], [9.04, 1.44, 8.55], [1.37, 2.04, 11.54], [9.45, 8.38, 0.04], [3.43, 10.57, 6.86], [1.61, 0.12, 9.99], [11.3, 12.15, 1.43], [5.25, 5.73, 10.72], [1.72, 5.83, 9.98], [11.2, 5.14, 11.57], [6.47, 9.09, 2.44], [4.32, 7.63, 11.73], [5.77, 1.79, 8.97], [1.53, 11.08, 8.14], [0.85, 4.98, 0.71], [11.53, 8.03, 8.74], [8.5, 12.06, 9.37], [9.9, 12.43, 12.39], [4.36, 9.03, 8.48], [6.09, 5.21, 5.7], [4.51, 3.97, 12.06], [0.81, 2.6, 3.82], [2.71, 3.7, 10.58], [10.39, 1.81, 11.52], [0.8, 11.18, 3.2], [0.69, 8.47, 0.24], [4.26, 2.02, 5.5]]}}, "density": {"method": "It's an input.", "g_per_cm3": 2.27}, "pressure": {"method": "The static pressure at that density, in r²SCAN+rVV10 by our DFT code.", "known_error": "It was within 1.5 GPa of VASP's in 19 films. It depends on the quench, and isn't a prediction of a deposited film's stress.", "gpa": 1.4}, "thermal_conductivity": {"method": "Calculated by the harmonic theory of Allen and Feldman, in r²SCAN+rVV10 without spin, by our plane-wave PAW DFT code. That relaxed the cell's atoms again at its volume, to 0.003 eV/Å, and found its force constants by perturbation theory, at 500 eV and the k-point (¼, ¼, ¼). They were interpolated to 4×4×4 wavevectors. The long-ranged forces of the Born charges are left out in this cell, where the filled and empty levels at that k-point, which may be a defect's, lie within 0.5 eV, and the levels there are smeared by 0.05 eV. A mode's diffusivity sums its couplings to the others by the heat flux, and we gave that sum's delta function a Gaussian's standard deviation of 1.1 meV, which is four spacings of the lower half of the modes. The modes have Bose–Einstein statistics, and the structure is frozen at every temperature. Anharmonicity, the long free paths of sound waves, any electrons' heat and a film's interfaces are left out.", "known_error": "It failed its check, and can read far too low. For 17 films of silicon nitride, silicon and carbon at room temperature, it gave a median 0.7 of the measured value, and 0.4 to 1.0 for eight in ten. It told them apart no better than one constant does. Hydrogenated silicon came out at a third of the measured value, and a bulk diamond-like carbon at under a tenth. Three carbon films read 0.8 to 1.5 at room temperature, and 0.4 to 0.9 at 100 K.", "cautions": ["Some of these results are doubtful; see the notes after them."], "at_300_k_w_per_m_k": 0.73, "along_x_y_and_z_at_300_k_w_per_m_k": [0.814, 0.702, 0.675], "by_temperature_w_per_m_k": {"100 K": 0.445, "150 K": 0.58, "200 K": 0.656, "250 K": 0.702, "300 K": 0.73, "400 K": 0.762, "500 K": 0.777, "600 K": 0.786}, "notes_on_the_results": {"cautions": ["In this cell, halving or doubling the Gaussian changes the value at 300 K by 11%.", "In this cell, halving or doubling the Gaussian changes the value at 100 K by 16%."]}}, "run_times": ["r²SCAN+rVV10 relaxation, perturbation theory and Allen–Feldman sums in our DFT code (110 atoms): 1,807 s on 16 vCPUs (AMD EPYC)."]}